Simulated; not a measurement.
{"formula": "Cu0.375Ag0.625AlTe2", "space_group": "I-42d", "property": "random alloy", "of": {"alloy": "Cu1-xAgxAlTe2", "x": 0.625}, "method": {"name": "r²SCAN+rVV10 on a special quasirandom cell of 96 atoms, at 0 K and without the entropy of mixing; the gap is HSE06's without spin–orbit coupling, self-consistent on one k-point, plus what a dense mesh adds in the end members, and with degenerate band edges averaged", "program": "The DFT code, and icet 4.0 for the arrangement", "known_error": "In our tests on 14 alloys of tetrahedral semiconductors, the gap (with spin–orbit coupling, where that was calculated) was on average 0.2 eV narrower than the measured one (mostly at low temperature); outside the nitrides the bowing was on average 0.1 eV off, and usually too small; and six alloys' interaction parameters lay on average 0.03 eV from those fitted to phase diagrams, usually above."}, "notes": ["The gap with spin–orbit coupling is HSE06's, less the 0.15 eV that the coupling takes from the end members' gaps in r²SCAN+rVV10, in proportion.", "The distances are means over each shared site's 4 nearest atoms.", "The formation energy is relative to fcc Ag, fcc Cu, fcc Al and trigonal Te.", "Coordinates of k are in the reciprocal axes of the conventional cell."], "values": {"band_gap_eV": 2.13, "band_gap_with_spin_orbit_eV": 1.98, "gap_type": "direct", "valence_top_at": "Γ", "conduction_bottom_at": "Γ", "gaps_to_the_conduction_edge_at_other_points_eV": {"zone-boundary point k = (0.5, 0.5, 0)": 2.49}, "bowing_at_this_x_eV": 0.18, "end_members_gaps_in_this_structure_eV": {"CuAlTe2": 2.27, "AgAlTe2": 2.12}, "mixing_energy_meV_per_atom": 5.5, "interaction_parameter_eV_per_shared_site": 0.095, "formation_energy_eV_per_atom": -0.393, "density_g_per_cm3": 5.35, "volume_Å3_per_atom": 28.99, "volume_above_vegards_law_percent": -0.1, "mean_nearest_neighbour_distances_Å": {"Cu–Te": 2.59, "Ag–Te": 2.76}}, "structure": {"cell": {"a": 6.201, "c": 12.063}, "sites": [[{"Cu": 0.375, "Ag": 0.625}, "4a", 0, 0, 0], ["Al", "4b", 0, 0, 0.5], ["Te", "8d", 0.2595, 0.25, 0.125]], "relaxed_in": "r²SCAN+rVV10", "starting_structure": "one between the relaxed CuAlTe2 and AgAlTe2, both begun in the structure of CuAlTe2, which is a calculated one from the Materials Project"}, "ground_state": {"method": "r²SCAN+rVV10", "program": "dft", "energy_above_hull_meV_per_atom": 6}, "notes_on_the_results": {"notes": ["The structure is the supercell's average, in CuAlTe2's symmetry, and the atoms lie up to 0.20 Å from its sites. A learned potential took the relaxation's first steps, and DFT finished it."]}, "run_times": {"this_property": ["r²SCAN+rVV10 single point, 4 runs (8 atoms): from 4 s (32 k-points) to 13 s (96 k-points) on 4 vCPUs (AMD EPYC), summing to 31 s.", "r²SCAN+rVV10 relaxation (8 atoms, 75 k-points, 5 steps): 21 s on 4 vCPUs (AMD EPYC).", "r²SCAN+rVV10 single point with band energies, 2 runs (8 atoms, 75 k-points): 8 s (bands at 30 k-points) and 10 s (bands at 49 k-points) on 4 vCPUs (AMD EPYC).", "r²SCAN+rVV10+SOC single point with band energies (8 atoms, 32 k-points, bands at 9 k-points): 31 s on 4 vCPUs (AMD EPYC).", "r²SCAN+rVV10+SOC single point with band energies (8 atoms, 32 k-points, with a search for the band edges over many further k-points): 13 s on 16 vCPUs (AMD EPYC).", "The learned potential PET-MAD, first guess at the structure, which DFT may not use (8 atoms): 13 s on 4 vCPUs (AMD EPYC).", "r²SCAN+rVV10 single point, 4 runs (8 atoms): from 9 s (36 k-points, spin-polarised) to 30 s (96 k-points) on 4 vCPUs (Intel Xeon), summing to 72 s.", "r²SCAN+rVV10 relaxation, 2 runs (8 atoms): 11 s (32 k-points, 4 steps) and 27 s (36 k-points, 5 steps) on 4 vCPUs (Intel Xeon).", "r²SCAN+rVV10 relaxation (96 atoms, 2×2×2 k-mesh, 5 steps): 98 s on 16 vCPUs (AMD EPYC).", "r²SCAN+rVV10 single point with band energies, 4 runs (8 atoms): from 5 s (36 k-points, bands at 3 k-points) to 18 s (12 k-points, bands at 4 k-points) on 4 vCPUs (Intel Xeon), summing to 54 s.", "r²SCAN+rVV10 single point with band energies (96 atoms, 1 k-point, bands at 3 k-points): 36 s on 16 vCPUs (Intel Xeon).", "The learned potential PET-MAD, relaxations of the shaken end members, with the choice of their supercell (96 atoms): 33 s on 4 vCPUs (Intel Xeon).", "HSE06 single point with band energies, 4 runs (8 atoms, bands at 4 k-points): from 24 s (12 k-points) to 61 s (75 k-points) on 16 vCPUs (Intel Xeon), summing to 2.9 min.", "icet and the learned potential PET-MAD, search for a special quasirandom structure, and its relaxation to start DFT from (96 atoms): 37 s on 4 vCPUs (Intel Xeon).", "r²SCAN+rVV10+SOC single point with band energies, 2 runs (8 atoms, 12 k-points, bands at 4 k-points): 50 to 53 s each on 4 vCPUs (Intel Xeon).", "HSE06 single point with unfolded bands (96 atoms, 1 k-point, bands at 2 k-points): 79 min on 32 vCPUs (Intel Xeon).", "Together these used 44 vCPU-hours.", "Of these, the runs added for a random alloy's supercell (methods run: r²SCAN+rVV10, a learned potential, HSE06, r²SCAN+rVV10+SOC) used 44 vCPU-hours.", "A calculation may also rest on runs that weren't added for it.", "Its runs, timed or not, include those on its pure end members."]}}